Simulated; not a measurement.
{"formula": "FrGdZnPo3", "space_group": "Cmcm", "property": "Mössbauer parameters", "of": {"nucleus": "155Gd"}, "method": {"name": "r²SCAN+rVV10", "program": "dft", "known_error": "In our tests its isomer shifts missed 17 measured ones by 0.02 mm/s on average, of a range of 0.7."}, "notes": ["The parameters are for atoms at rest. Velocities are for the γ ray of 86.5 keV. The coupling is eQVzz, for the ground level's tabulated quadrupole moment Q of +1270 mb (Stone, IAEA, INDC(NDS)-0833, 2021).", "The isomer shift is against a source in SmPd₃, from the density at the nucleus by a straight line that is fitted to the measured shifts of 17 sites. Thirteen of those sites are in closely related silicides, and none is in an oxide. In our tests on three metals, Vzz was 0.4 to 1.6 times the measured one.", "Spin–orbit coupling is left out, which can move the gradients at and beside Gd and Po. In our tests it moved some heavy elements' by next to nothing, and Bi's in Bi₂Se₃ by over half.", "The gradients are those of the magnetic state, whose order, uneven filling of the orbitals or slight distortion can give a site a gradient or an asymmetry that the structure's symmetry forbids.", "The remaining notes are on the crystal's structure and ground state.", "Nearly all the compounds of Fr and Po from which the hull is built are copies of like elements' compounds, so a missing competing phase is likelier than usual.", "The ground state's band edges weren't searched for again with spin–orbit coupling, so its gap with that may be too wide. The ground state's two gaps alone don't show whether spin–orbit coupling has inverted the bands.", "Without spin–orbit coupling, the gap in r²SCAN+rVV10 of a compound of Pb, Bi or Po can be far wider than the real one, as it is in PbTe and Bi₂Te₃.", "With spin–orbit coupling a gap in r²SCAN+rVV10 is usually too narrow, unless the bands are inverted, so it needn't be nearer the real one than the gap without.", "r²SCAN+rVV10 can choose the wrong magnetic order, or give one to a crystal that really has none."], "structure": {"cell": {"a": 4.507, "b": 17.344, "c": 11.96}, "sites": [["Fr", "4c", 0, 0.2551, 0.25], ["Gd", "4a", 0, 0, 0], ["Zn", "4c", 0, 0.5408, 0.25], ["Po", "4c", 0, 0.9412, 0.25], ["Po", "8f", 0, 0.3758, 0.5561]], "relaxed_in": "r²SCAN+rVV10", "starting_structure": "a guess, made by putting other elements into another crystal's structure, with its cell estimated from like compounds, by learned potentials and a fit to DFT's volumes"}, "values": {"sites": {"Gd": {"isomer_shift_mm_per_s": 0.54, "quadrupole_coupling_mm_per_s": 2.04, "Vzz_1e21_V_per_m2": 4.64, "asymmetry": 0.36, "Vzz_axis": "towards a neighbouring Po"}}}, "ground_state": {"method": "r²SCAN+rVV10", "program": "dft", "energy_above_hull_meV_per_atom": 0, "magnetic_order": "antiferromagnetic"}, "notes_on_the_results": {"notes": ["No hyperfine field is given, since in our tests at Eu and Gd its contact part was 3 to 8 times the whole measured field."]}, "run_times": {"this_property": ["r²SCAN+rVV10 single point with electric field gradients (24 atoms, 48 k-points, spin-polarised): 7.2 min on 16 vCPUs (Intel Xeon)."]}}